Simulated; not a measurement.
{"formula": "KCdCrF6", "space_group": "P-31c", "property": "Bader charges", "method": {"name": "r²SCAN+U (U = 1 eV on Cr), with Bader's analysis of the density", "program": "our DFT code", "known_error": "In our tests on over 100 crystals, our DFT code's and VASP's mean charges of an element differed by 0.01 e in the median, and by about 0.3 e at most, in perchlorates, where our DFT code's match a calculation with all the electrons."}, "notes": ["A Bader charge is not an oxidation state: in a salt it's usually smaller, and in an alloy it also counts how the atoms share the space.", "Our own script averages the atoms' charges, and gives any maximum of the density on a bond between two like atoms of a non-metal or metalloid to those atoms.", "The remaining notes are on the crystal's structure and ground state.", "In our tests on five chlorides and bromides, the gap in r²SCAN with a U was up to 1.5 eV too narrow. We have tested no fluoride, whose gap may be several eV too narrow.", "r²SCAN+U can choose the wrong magnetic order, or give one to a crystal that really has none."], "caution": "The crystal's structure or ground state is in some doubt; see the notes after the results.", "structure": {"cell": {"a": 5.608, "c": 10.87}, "sites": [["K", "2b", 0, 0, 0], ["Cd", "2c", "1/3", "2/3", 0.25], ["Cr", "2d", "2/3", "1/3", 0.25], ["F", "12i", 0.0422, 0.3916, 0.651]], "relaxed_in": "r²SCAN+U (U = 1 eV on Cr)", "starting_structure": "a calculated one from the Alexandria database"}, "values": {"mean_charges_e": {"K": 0.92, "Cd": 1.51, "Cr": 2.05, "F": -0.75}, "mean_basin_volumes_Å3": {"K": 20.7, "Cd": 15.2, "Cr": 7.5, "F": 16.5}}, "ground_state": {"method": "r²SCAN+U", "program": "our DFT code", "energy_above_hull_meV_per_atom": 24, "magnetic_order": "ferromagnetic", "kind_of_order_is_decided_in_this_method": false}, "notes_on_the_results": {"notes": ["The basins leave out 4% of the cell, where the density is under 0.001 electrons per bohr³.", "The remaining notes are on the crystal's structure and ground state.", "The magnetic order is undecided, since the lowest states are too close to rank with confidence."]}, "run_times": {"this_property": ["Our DFT code, r²SCAN+U single point with Bader charges (18 atoms, 196 k-points, spin-polarised): 25 s on 16 vCPUs (AMD EPYC)."]}}